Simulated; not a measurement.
{"formula": "SrCaLa2", "space_group": "R3m", "property": "orbital make-up of the electronic states", "method": {"name": "r²SCAN, with Löwdin's projections of the states", "program": "our DFT code", "known_error": "In our tests on 61 crystals, our DFT code and VASP agreed within 0.05 eV on a centre and 1 point on a share nine times in ten, but another choice of orbitals often changes a share by 10 to 60% of itself, and typically moves a centre by 0.1 eV, or by 0.3 for an early metal's d and 0.7 for a metal's p."}, "notes": ["Our DFT code projects the states on free atoms' orbitals, made orthogonal by Löwdin's method, and our own script averages over energy, so counts and shares are approximate.", "A shell's centre is the mean energy of the middle 80% of its filled states, over all its element's atoms, and its marks are the means around their 10% and 90% points. Its count includes its share of the bonds, so a formally empty shell has one too.", "Energies are from the Fermi level, and states are counted down to −12 eV, or −17 for La 5d. A shell may have gaps between its marks, so its centre is a mean and needn't be a level. Weight in a distant band can pull a mark far out, and the centre too.", "Densities of states are of both spins, and are converged to about 5%, except beside narrow peaks and in dips. Those at the Fermi level are averaged over about 0.1 eV, so beside a steep edge they take in its tail.", "The rest of the states lies in shells that aren't named, such as most elements' outer s, or in no orbital, as between the atoms. Most metals' empty p shells aren't projected on, so their neighbours' counts and shares take in part of that weight.", "The empty d shells of Sr and Ca are projected on for the shares, and not for the counts.", "The d shells of Sr, Ca and La are wide enough to take in part of the neighbours' states, so their weight in the filled states and at the Fermi level can be too high.", "The f shell of La is empty in the free atom, so its count is mixed in from other states, and its weight in the filled states and at the Fermi level depends much on the projection.", "The remaining notes are on the crystal's structure and ground state.", "r²SCAN can give a metal moments that are too large, or that the real one lacks, and can choose the wrong order."], "caution": "The crystal's structure or ground state is in some doubt; see the notes after the results.", "values": {"filled_shells": {"La 5d": {"electrons_per_atom": 2.3, "centre_eV": -0.83, "lower_mark_eV": -1.5, "upper_mark_eV": -0.3}, "La 4f": {"electrons_per_atom": 0.1, "centre_eV": -0.63, "lower_mark_eV": -1.4, "upper_mark_eV": -0.1}}, "states_at_the_fermi_level_per_eV_per_atom": 0.79, "mean_states_per_eV_per_atom_in_ranges_from_the_fermi_level": {"−1.5 to 0 eV": 1.23, "−0.3 to 0 eV": 0.86, "0 to 0.3 eV": 1.12, "0 to 1.5 eV": 1.75}, "shares_at_the_fermi_level_percent": {"La 5d": 44, "Sr 4d": 22, "Ca 3d": 12, "La 4f": 5, "the rest": 16}, "states_at_the_fermi_level_per_eV_per_atom_of_its_element": {"Sr 4d": 0.71, "Ca 3d": 0.38, "La 5d": 0.7, "La 4f": 0.076}}, "structure": {"cell": {"a": 3.96, "c": 39.199}, "sites": [["Sr", "3a", 0, 0, 0], ["Ca", "3a", 0, 0, 0.2451], ["La", "3a", 0, 0, 0.4954], ["La", "3a", 0, 0, 0.7536]], "relaxed_in": "r²SCAN", "starting_structure": "a calculated one from the Alexandria database"}, "ground_state": {"method": "r²SCAN", "program": "our DFT code", "energy_above_hull_meV_per_atom": 36, "magnetic_order": "ferromagnetic", "kind_of_order_is_decided_in_this_method": false}, "notes_on_the_results": {"notes": ["Within 1.5 eV of the Fermi level the density of states, per eV and atom and averaged over about 0.1 eV, is highest (4.03) at the upper end of that range. Within 1.5 eV of the Fermi level it is lowest (0.72) at −0.05 eV.", "The remaining notes are on the crystal's structure and ground state.", "The magnetic order is undecided, since no order with opposed spins was tried."]}, "run_times": {"this_property": ["Our DFT code, r²SCAN single point with density of states, 6 runs (4 atoms, 19×19×19 k-mesh for the density of states, spin-polarised): from 2.7 min (10×10×10 k-mesh) to 21 min (16×16×16 k-mesh) on 16 vCPUs, summing to 44 min.", "Of these, the runs added for the analysis of the shells (methods run: r²SCAN) used 4.7 vCPU-hours.", "Of these, the runs added for the analysis of the Fermi level (methods run: r²SCAN) used 7.0 vCPU-hours.", "A calculation may also rest on runs that weren't added for it."]}}